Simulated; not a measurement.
{"formula": "LaPS4", "space_group": "I4_1/acd", "property": "shifts of the vibrations at Γ with pressure", "method": {"name": "harmonic modes at Γ, from force constants by displacements in r²SCAN+rVV10, in cells with 2% less and more volume, with the shape and atoms relaxed", "program": "The DFT code, with our own scripts for the modes and their slopes", "known_error": "In our tests on 14 insulators without moments, half of 62 measured slopes, all under 10 cm⁻¹ per GPa, were met within 0.4, and nine in ten within 1.1."}, "notes": ["A Grüneisen parameter is −d ln ν/d ln V, and a slope is that times the frequency over the bulk modulus, both at zero pressure and 0 K.", "Under 50 cm⁻¹ neither a Grüneisen parameter nor a slope counts as a value, since a small error in the forces can change them much.", "In our tests, two codes' Grüneisen parameters differed by up to 0.15 for lines above 170 cm⁻¹, and mostly by up to 0.4 for those from 90 to 150, and none under 90 was compared. For a line near 90 cm⁻¹ that pressure softens fast, they were −5.9 and −4.4.", "Polar modes are taken at their transverse frequencies.", "The remaining notes are on the crystal's structure and ground state.", "The gap in r²SCAN+rVV10 is typically 20 to 30% too narrow, by our tests."], "caution": "The crystal's structure or ground state is in some doubt; see the notes after the results.", "structure": {"origin_choice": 2, "cell": {"a": 11.003, "c": 19.516}, "sites": [["La", "8a", 0, 0.25, 0.375], ["La", "8b", 0, 0.25, 0.125], ["P", "16e", 0.0363, 0, 0.25], ["S", "32g", 0.0703, 0.0017, 0.8356], ["S", "32g", 0.095, 0.112, 0.0018]], "relaxed_in": "r²SCAN+rVV10", "starting_structure": "a calculated one from the Materials Project"}, "values": {"highest_mode_slope_cm-1_per_GPa": 3.1, "highest_mode_gruneisen_parameter": 0.21, "least_gruneisen_parameter_of_modes_from_50_cm-1": 0.0, "modes": [{"frequency_cm-1": 47, "symmetry": "Eg", "allowed_in": "Raman", "gruneisen_parameter": null, "slope_cm-1_per_GPa": null, "kinetic_energy_and_motion": "La 65%, S 29%"}, {"frequency_cm-1": 51, "symmetry": "Eg", "allowed_in": "Raman", "gruneisen_parameter": 1.0, "slope_cm-1_per_GPa": 1.3, "kinetic_energy_and_motion": "S 54%, La 37%"}, {"frequency_cm-1": 60, "symmetry": "B2g", "allowed_in": "Raman", "gruneisen_parameter": 0.5, "slope_cm-1_per_GPa": 0.8, "kinetic_energy_and_motion": "La 56%, S 34%"}, {"frequency_cm-1": 60, "symmetry": "Eu", "allowed_in": "infrared", "gruneisen_parameter": 0.4, "slope_cm-1_per_GPa": 0.6, "kinetic_energy_and_motion": "La 69%, S 30%"}, {"frequency_cm-1": 63, "symmetry": "Eu", "allowed_in": "infrared", "gruneisen_parameter": 0.2, "slope_cm-1_per_GPa": 0.3, "kinetic_energy_and_motion": "S 53%, La 44%"}, {"frequency_cm-1": 65, "symmetry": "Eg", "allowed_in": "Raman", "gruneisen_parameter": 0.9, "slope_cm-1_per_GPa": 1.4, "kinetic_energy_and_motion": "La 74%, S 25%"}, {"frequency_cm-1": 65, "symmetry": "A2g", "allowed_in": "neither Raman nor infrared", "gruneisen_parameter": 0.9, "slope_cm-1_per_GPa": 1.6, "kinetic_energy_and_motion": "La 60%, S 30%"}, {"frequency_cm-1": 77, "symmetry": "A2u", "allowed_in": "infrared", "gruneisen_parameter": 0.0, "slope_cm-1_per_GPa": 0.0, "kinetic_energy_and_motion": "La 62%, S 27%"}, {"frequency_cm-1": 81, "symmetry": "B1g", "allowed_in": "Raman", "gruneisen_parameter": 0.8, "slope_cm-1_per_GPa": 1.7, "kinetic_energy_and_motion": "La 87%"}, {"frequency_cm-1": 82, "symmetry": "B1u", "allowed_in": "neither Raman nor infrared", "gruneisen_parameter": 1.0, "slope_cm-1_per_GPa": 2.0, "kinetic_energy_and_motion": "S 72%, P 28%; shifts PS₄ groups"}, {"frequency_cm-1": 87, "symmetry": "Eu", "allowed_in": "infrared", "gruneisen_parameter": 0.5, "slope_cm-1_per_GPa": 1.1, "kinetic_energy_and_motion": "S 61%, La 22%, P 18%; shifts PS₄ groups"}, {"frequency_cm-1": 87, "symmetry": "Eg", "allowed_in": "Raman", "gruneisen_parameter": 0.5, "slope_cm-1_per_GPa": 1.1, "kinetic_energy_and_motion": "S 49%, La 49%"}, {"frequency_cm-1": 95, "symmetry": "B1g", "allowed_in": "Raman", "gruneisen_parameter": 1.4, "slope_cm-1_per_GPa": 3.4, "kinetic_energy_and_motion": "S 71%, P 25%; shifts PS₄ groups"}, {"frequency_cm-1": 100, "symmetry": "A1u", "allowed_in": "neither Raman nor infrared", "gruneisen_parameter": 0.5, "slope_cm-1_per_GPa": 1.1, "kinetic_energy_and_motion": "La 88%"}, {"frequency_cm-1": 100, "symmetry": "Eu", "allowed_in": "infrared", "gruneisen_parameter": 0.9, "slope_cm-1_per_GPa": 2.4, "kinetic_energy_and_motion": "La 53%, S 41%"}, {"frequency_cm-1": 100, "symmetry": "B1u", "allowed_in": "neither Raman nor infrared", "gruneisen_parameter": 0.6, "slope_cm-1_per_GPa": 1.4, "kinetic_energy_and_motion": "La 86%"}, {"frequency_cm-1": 106, "symmetry": "B2g", "allowed_in": "Raman", "gruneisen_parameter": 1.5, "slope_cm-1_per_GPa": 4.1, "kinetic_energy_and_motion": "S 100%; turns PS₄ groups"}, {"frequency_cm-1": 106, "symmetry": "Eg", "allowed_in": "Raman", "gruneisen_parameter": 1.7, "slope_cm-1_per_GPa": 4.5, "kinetic_energy_and_motion": "S 65%, La 20%"}, {"frequency_cm-1": 108, "symmetry": "B2u", "allowed_in": "neither Raman nor infrared", "gruneisen_parameter": 1.7, "slope_cm-1_per_GPa": 4.6, "kinetic_energy_and_motion": "S 99%; turns PS₄ groups"}, {"frequency_cm-1": 110, "symmetry": "A2g", "allowed_in": "neither Raman nor infrared", "gruneisen_parameter": 1.4, "slope_cm-1_per_GPa": 3.9, "kinetic_energy_and_motion": "S 97%; turns PS₄ groups"}, {"frequency_cm-1": 113, "symmetry": "A1g", "allowed_in": "Raman", "gruneisen_parameter": 1.8, "slope_cm-1_per_GPa": 5.2, "kinetic_energy_and_motion": "S 75%, P 25%; shifts PS₄ groups"}, {"frequency_cm-1": 113, "symmetry": "A1u", "allowed_in": "neither Raman nor infrared", "gruneisen_parameter": 1.4, "slope_cm-1_per_GPa": 4.1, "kinetic_energy_and_motion": "S 72%, P 28%; shifts PS₄ groups"}, {"frequency_cm-1": 117, "symmetry": "A2u", "allowed_in": "infrared", "gruneisen_parameter": 1.6, "slope_cm-1_per_GPa": 4.7, "kinetic_energy_and_motion": "S 97%; turns PS₄ groups"}, {"frequency_cm-1": 121, "symmetry": "B1g", "allowed_in": "Raman", "gruneisen_parameter": 0.7, "slope_cm-1_per_GPa": 2.2, "kinetic_energy_and_motion": "La 88%"}, {"frequency_cm-1": 123, "symmetry": "Eu", "allowed_in": "infrared", "gruneisen_parameter": 1.2, "slope_cm-1_per_GPa": 3.9, "kinetic_energy_and_motion": "S 61%, La 29%; stretches La–S"}, {"frequency_cm-1": 123, "symmetry": "Eg", "allowed_in": "Raman", "gruneisen_parameter": 1.2, "slope_cm-1_per_GPa": 3.7, "kinetic_energy_and_motion": "S 73%; shifts PS₄ groups"}, {"frequency_cm-1": 134, "symmetry": "A2u", "allowed_in": "infrared", "gruneisen_parameter": 1.4, "slope_cm-1_per_GPa": 4.8, "kinetic_energy_and_motion": "La 50%, S 39%; stretches La–S"}, {"frequency_cm-1": 135, "symmetry": "Eu", "allowed_in": "infrared", "gruneisen_parameter": 1.4, "slope_cm-1_per_GPa": 4.8, "kinetic_energy_and_motion": "La 52%, S 46%"}, {"frequency_cm-1": 138, "symmetry": "Eg", "allowed_in": "Raman", "gruneisen_parameter": 1.7, "slope_cm-1_per_GPa": 6.1, "kinetic_energy_and_motion": "La 49%, S 46%; stretches La–S"}, {"frequency_cm-1": 139, "symmetry": "Eu", "allowed_in": "infrared", "gruneisen_parameter": 1.5, "slope_cm-1_per_GPa": 5.5, "kinetic_energy_and_motion": "S 66%, La 21%; stretches La–S"}, {"frequency_cm-1": 140, "symmetry": "B2g", "allowed_in": "Raman", "gruneisen_parameter": 1.4, "slope_cm-1_per_GPa": 5.1, "kinetic_energy_and_motion": "S 46%, La 40%; shifts PS₄ groups"}, {"frequency_cm-1": 142, "symmetry": "A2g", "allowed_in": "neither Raman nor infrared", "gruneisen_parameter": 0.9, "slope_cm-1_per_GPa": 3.2, "kinetic_energy_and_motion": "S 70%, P 20%; shifts PS₄ groups"}, {"frequency_cm-1": 146, "symmetry": "B2u", "allowed_in": "neither Raman nor infrared", "gruneisen_parameter": 0.6, "slope_cm-1_per_GPa": 2.0, "kinetic_energy_and_motion": "S 75%, P 25%; shifts PS₄ groups"}, {"frequency_cm-1": 148, "symmetry": "A2u", "allowed_in": "infrared", "gruneisen_parameter": 1.7, "slope_cm-1_per_GPa": 6.6, "kinetic_energy_and_motion": "S 53%, La 31%, P 15%; shifts PS₄ groups"}, {"frequency_cm-1": 149, "symmetry": "Eg", "allowed_in": "Raman", "gruneisen_parameter": 1.3, "slope_cm-1_per_GPa": 5.1, "kinetic_energy_and_motion": "S 59%, La 32%; stretches La–S"}, {"frequency_cm-1": 155, "symmetry": "A2g", "allowed_in": "neither Raman nor infrared", "gruneisen_parameter": 1.6, "slope_cm-1_per_GPa": 6.2, "kinetic_energy_and_motion": "S 58%, La 24%, P 18%; shifts PS₄ groups"}, {"frequency_cm-1": 159, "symmetry": "B2u", "allowed_in": "neither Raman nor infrared", "gruneisen_parameter": 1.3, "slope_cm-1_per_GPa": 5.1, "kinetic_energy_and_motion": "S 72%, P 28%; shifts PS₄ groups"}, {"frequency_cm-1": 160, "symmetry": "B2g", "allowed_in": "Raman", "gruneisen_parameter": 1.0, "slope_cm-1_per_GPa": 4.1, "kinetic_energy_and_motion": "S 74%, P 22%; shifts PS₄ groups"}, {"frequency_cm-1": 164, "symmetry": "Eg", "allowed_in": "Raman", "gruneisen_parameter": 1.4, "slope_cm-1_per_GPa": 6.0, "kinetic_energy_and_motion": "S 83%; stretches La–S"}, {"frequency_cm-1": 167, "symmetry": "Eu", "allowed_in": "infrared", "gruneisen_parameter": 1.8, "slope_cm-1_per_GPa": 7.6, "kinetic_energy_and_motion": "S 68%, La 19%; stretches La–S"}, {"frequency_cm-1": 171, "symmetry": "B1u", "allowed_in": "neither Raman nor infrared", "gruneisen_parameter": 1.19, "slope_cm-1_per_GPa": 5.2, "kinetic_energy_and_motion": "S 96%; turns PS₄ groups"}, {"frequency_cm-1": 174, "symmetry": "A1g", "allowed_in": "Raman", "gruneisen_parameter": 1.18, "slope_cm-1_per_GPa": 5.3, "kinetic_energy_and_motion": "S 100%; turns PS₄ groups"}, {"frequency_cm-1": 176, "symmetry": "A2u", "allowed_in": "infrared", "gruneisen_parameter": 1.25, "slope_cm-1_per_GPa": 5.6, "kinetic_energy_and_motion": "S 94%; turns PS₄ groups"}, {"frequency_cm-1": 177, "symmetry": "B1g", "allowed_in": "Raman", "gruneisen_parameter": 1.23, "slope_cm-1_per_GPa": 5.5, "kinetic_energy_and_motion": "S 93%; turns PS₄ groups"}, {"frequency_cm-1": 181, "symmetry": "A1u", "allowed_in": "neither Raman nor infrared", "gruneisen_parameter": 1.24, "slope_cm-1_per_GPa": 5.7, "kinetic_energy_and_motion": "S 92%; turns PS₄ groups"}, {"frequency_cm-1": 181, "symmetry": "Eu", "allowed_in": "infrared", "gruneisen_parameter": 1.38, "slope_cm-1_per_GPa": 6.4, "kinetic_energy_and_motion": "S 82%, La 17%; turns PS₄ groups"}, {"frequency_cm-1": 181, "symmetry": "B2u", "allowed_in": "neither Raman nor infrared", "gruneisen_parameter": 1.29, "slope_cm-1_per_GPa": 6.0, "kinetic_energy_and_motion": "S 95%; turns PS₄ groups"}, {"frequency_cm-1": 182, "symmetry": "Eg", "allowed_in": "Raman", "gruneisen_parameter": 1.69, "slope_cm-1_per_GPa": 7.9, "kinetic_energy_and_motion": "S 70%, La 22%; stretches La–S"}, {"frequency_cm-1": 185, "symmetry": "A2g", "allowed_in": "neither Raman nor infrared", "gruneisen_parameter": 1.56, "slope_cm-1_per_GPa": 7.4, "kinetic_energy_and_motion": "S 91%; turns PS₄ groups"}, {"frequency_cm-1": 188, "symmetry": "B2g", "allowed_in": "Raman", "gruneisen_parameter": 1.66, "slope_cm-1_per_GPa": 8.0, "kinetic_energy_and_motion": "S 93%; turns PS₄ groups"}, {"frequency_cm-1": 196, "symmetry": "Eg", "allowed_in": "Raman", "gruneisen_parameter": 1.19, "slope_cm-1_per_GPa": 6.0, "kinetic_energy_and_motion": "S 81%, La 18%; bends PS₄ groups"}, {"frequency_cm-1": 201, "symmetry": "A1u", "allowed_in": "neither Raman nor infrared", "gruneisen_parameter": 1.08, "slope_cm-1_per_GPa": 5.5, "kinetic_energy_and_motion": "S 96%; bends PS₄ groups"}, {"frequency_cm-1": 202, "symmetry": "B1u", "allowed_in": "neither Raman nor infrared", "gruneisen_parameter": 0.96, "slope_cm-1_per_GPa": 4.9, "kinetic_energy_and_motion": "S 91%; bends PS₄ groups"}, {"frequency_cm-1": 206, "symmetry": "Eu", "allowed_in": "infrared", "gruneisen_parameter": 1.28, "slope_cm-1_per_GPa": 6.7, "kinetic_energy_and_motion": "S 83%, La 16%; bends PS₄ groups"}, {"frequency_cm-1": 214, "symmetry": "B1g", "allowed_in": "Raman", "gruneisen_parameter": 1.12, "slope_cm-1_per_GPa": 6.1, "kinetic_energy_and_motion": "S 86%; bends PS₄ groups"}, {"frequency_cm-1": 214, "symmetry": "A1g", "allowed_in": "Raman", "gruneisen_parameter": 1.13, "slope_cm-1_per_GPa": 6.2, "kinetic_energy_and_motion": "S 96%; bends PS₄ groups"}, {"frequency_cm-1": 251, "symmetry": "B1g", "allowed_in": "Raman", "gruneisen_parameter": 0.77, "slope_cm-1_per_GPa": 5.0, "kinetic_energy_and_motion": "S 97%; bends PS₄ groups"}, {"frequency_cm-1": 252, "symmetry": "Eg", "allowed_in": "Raman", "gruneisen_parameter": 0.88, "slope_cm-1_per_GPa": 5.7, "kinetic_energy_and_motion": "S 95%; bends PS₄ groups"}, {"frequency_cm-1": 252, "symmetry": "Eu", "allowed_in": "infrared", "gruneisen_parameter": 0.53, "slope_cm-1_per_GPa": 3.4, "kinetic_energy_and_motion": "S 89%; bends PS₄ groups"}, {"frequency_cm-1": 253, "symmetry": "Eu", "allowed_in": "infrared", "gruneisen_parameter": 0.73, "slope_cm-1_per_GPa": 4.7, "kinetic_energy_and_motion": "S 92%; bends PS₄ groups"}, {"frequency_cm-1": 255, "symmetry": "B1g", "allowed_in": "Raman", "gruneisen_parameter": 0.46, "slope_cm-1_per_GPa": 3.0, "kinetic_energy_and_motion": "S 89%; bends PS₄ groups"}, {"frequency_cm-1": 257, "symmetry": "B1u", "allowed_in": "neither Raman nor infrared", "gruneisen_parameter": 0.52, "slope_cm-1_per_GPa": 3.4, "kinetic_energy_and_motion": "S 91%; bends PS₄ groups"}, {"frequency_cm-1": 258, "symmetry": "Eg", "allowed_in": "Raman", "gruneisen_parameter": 0.49, "slope_cm-1_per_GPa": 3.2, "kinetic_energy_and_motion": "S 88%; bends PS₄ groups"}, {"frequency_cm-1": 260, "symmetry": "A1g", "allowed_in": "Raman", "gruneisen_parameter": 0.38, "slope_cm-1_per_GPa": 2.5, "kinetic_energy_and_motion": "S 89%; bends PS₄ groups"}, {"frequency_cm-1": 260, "symmetry": "A1u", "allowed_in": "neither Raman nor infrared", "gruneisen_parameter": 0.53, "slope_cm-1_per_GPa": 3.5, "kinetic_energy_and_motion": "S 91%; bends PS₄ groups"}, {"frequency_cm-1": 269, "symmetry": "A2g", "allowed_in": "neither Raman nor infrared", "gruneisen_parameter": 0.04, "slope_cm-1_per_GPa": 0.3, "kinetic_energy_and_motion": "S 87%; bends PS₄ groups"}, {"frequency_cm-1": 274, "symmetry": "A2u", "allowed_in": "infrared", "gruneisen_parameter": 0.18, "slope_cm-1_per_GPa": 1.3, "kinetic_energy_and_motion": "S 84%, P 15%; bends PS₄ groups"}, {"frequency_cm-1": 274, "symmetry": "B1u", "allowed_in": "neither Raman nor infrared", "gruneisen_parameter": 0.71, "slope_cm-1_per_GPa": 5.0, "kinetic_energy_and_motion": "S 98%; bends PS₄ groups"}, {"frequency_cm-1": 276, "symmetry": "Eg", "allowed_in": "Raman", "gruneisen_parameter": 0.16, "slope_cm-1_per_GPa": 1.1, "kinetic_energy_and_motion": "S 84%, P 15%; bends PS₄ groups"}, {"frequency_cm-1": 278, "symmetry": "A1u", "allowed_in": "neither Raman nor infrared", "gruneisen_parameter": 0.73, "slope_cm-1_per_GPa": 5.2, "kinetic_energy_and_motion": "S 98%; bends PS₄ groups"}, {"frequency_cm-1": 280, "symmetry": "Eu", "allowed_in": "infrared", "gruneisen_parameter": 0.27, "slope_cm-1_per_GPa": 1.9, "kinetic_energy_and_motion": "S 84%; bends PS₄ groups"}, {"frequency_cm-1": 284, "symmetry": "B2g", "allowed_in": "Raman", "gruneisen_parameter": 0.28, "slope_cm-1_per_GPa": 2.0, "kinetic_energy_and_motion": "S 85%, P 15%; bends PS₄ groups"}, {"frequency_cm-1": 287, "symmetry": "A1g", "allowed_in": "Raman", "gruneisen_parameter": 0.72, "slope_cm-1_per_GPa": 5.3, "kinetic_energy_and_motion": "S 100%; bends PS₄ groups"}, {"frequency_cm-1": 291, "symmetry": "B2u", "allowed_in": "neither Raman nor infrared", "gruneisen_parameter": 0.25, "slope_cm-1_per_GPa": 1.9, "kinetic_energy_and_motion": "S 90%; bends PS₄ groups"}, {"frequency_cm-1": 295, "symmetry": "Eu", "allowed_in": "infrared", "gruneisen_parameter": 0.42, "slope_cm-1_per_GPa": 3.2, "kinetic_energy_and_motion": "S 87%; bends PS₄ groups"}, {"frequency_cm-1": 296, "symmetry": "A2u", "allowed_in": "infrared", "gruneisen_parameter": 0.39, "slope_cm-1_per_GPa": 2.9, "kinetic_energy_and_motion": "S 91%; bends PS₄ groups"}, {"frequency_cm-1": 303, "symmetry": "Eg", "allowed_in": "Raman", "gruneisen_parameter": 0.54, "slope_cm-1_per_GPa": 4.2, "kinetic_energy_and_motion": "S 86%; bends PS₄ groups"}, {"frequency_cm-1": 310, "symmetry": "A2g", "allowed_in": "neither Raman nor infrared", "gruneisen_parameter": 0.47, "slope_cm-1_per_GPa": 3.7, "kinetic_energy_and_motion": "S 93%; bends PS₄ groups"}, {"frequency_cm-1": 315, "symmetry": "B2u", "allowed_in": "neither Raman nor infrared", "gruneisen_parameter": 0.53, "slope_cm-1_per_GPa": 4.3, "kinetic_energy_and_motion": "S 96%; bends PS₄ groups"}, {"frequency_cm-1": 316, "symmetry": "B2g", "allowed_in": "Raman", "gruneisen_parameter": 0.53, "slope_cm-1_per_GPa": 4.3, "kinetic_energy_and_motion": "S 94%; bends PS₄ groups"}, {"frequency_cm-1": 418, "symmetry": "B1g", "allowed_in": "Raman", "gruneisen_parameter": 0.26, "slope_cm-1_per_GPa": 2.7, "kinetic_energy_and_motion": "S 100%; stretches P–S symmetrically"}, {"frequency_cm-1": 418, "symmetry": "B1u", "allowed_in": "neither Raman nor infrared", "gruneisen_parameter": 0.21, "slope_cm-1_per_GPa": 2.3, "kinetic_energy_and_motion": "S 100%; stretches P–S symmetrically"}, {"frequency_cm-1": 421, "symmetry": "A1u", "allowed_in": "neither Raman nor infrared", "gruneisen_parameter": 0.25, "slope_cm-1_per_GPa": 2.7, "kinetic_energy_and_motion": "S 100%; stretches P–S symmetrically"}, {"frequency_cm-1": 421, "symmetry": "Eu", "allowed_in": "infrared", "gruneisen_parameter": 0.24, "slope_cm-1_per_GPa": 2.6, "kinetic_energy_and_motion": "S 100%; stretches P–S symmetrically"}, {"frequency_cm-1": 423, "symmetry": "Eg", "allowed_in": "Raman", "gruneisen_parameter": 0.29, "slope_cm-1_per_GPa": 3.1, "kinetic_energy_and_motion": "S 100%; stretches P–S symmetrically"}, {"frequency_cm-1": 424, "symmetry": "A1g", "allowed_in": "Raman", "gruneisen_parameter": 0.3, "slope_cm-1_per_GPa": 3.2, "kinetic_energy_and_motion": "S 100%; stretches P–S symmetrically"}, {"frequency_cm-1": 553, "symmetry": "Eg", "allowed_in": "Raman", "gruneisen_parameter": 0.27, "slope_cm-1_per_GPa": 3.9, "kinetic_energy_and_motion": "P 62%, S 38%; stretches P–S antisymmetrically"}, {"frequency_cm-1": 553, "symmetry": "A1g", "allowed_in": "Raman", "gruneisen_parameter": 0.37, "slope_cm-1_per_GPa": 5.2, "kinetic_energy_and_motion": "P 59%, S 41%; stretches P–S antisymmetrically"}, {"frequency_cm-1": 556, "symmetry": "A2u", "allowed_in": "infrared", "gruneisen_parameter": 0.15, "slope_cm-1_per_GPa": 2.1, "kinetic_energy_and_motion": "P 63%, S 37%; stretches P–S antisymmetrically"}, {"frequency_cm-1": 556, "symmetry": "Eu", "allowed_in": "infrared", "gruneisen_parameter": 0.32, "slope_cm-1_per_GPa": 4.5, "kinetic_energy_and_motion": "P 61%, S 38%; stretches P–S antisymmetrically"}, {"frequency_cm-1": 558, "symmetry": "Eu", "allowed_in": "infrared", "gruneisen_parameter": 0.31, "slope_cm-1_per_GPa": 4.4, "kinetic_energy_and_motion": "P 63%, S 37%; stretches P–S antisymmetrically"}, {"frequency_cm-1": 559, "symmetry": "B1u", "allowed_in": "neither Raman nor infrared", "gruneisen_parameter": 0.36, "slope_cm-1_per_GPa": 5.2, "kinetic_energy_and_motion": "P 61%, S 39%; stretches P–S antisymmetrically"}, {"frequency_cm-1": 560, "symmetry": "A2g", "allowed_in": "neither Raman nor infrared", "gruneisen_parameter": 0.18, "slope_cm-1_per_GPa": 2.6, "kinetic_energy_and_motion": "P 64%, S 36%; stretches P–S antisymmetrically"}, {"frequency_cm-1": 562, "symmetry": "B2g", "allowed_in": "Raman", "gruneisen_parameter": 0.19, "slope_cm-1_per_GPa": 2.8, "kinetic_energy_and_motion": "P 63%, S 37%; stretches P–S antisymmetrically"}, {"frequency_cm-1": 564, "symmetry": "B1g", "allowed_in": "Raman", "gruneisen_parameter": 0.36, "slope_cm-1_per_GPa": 5.2, "kinetic_energy_and_motion": "P 60%, S 40%; stretches P–S antisymmetrically"}, {"frequency_cm-1": 565, "symmetry": "Eg", "allowed_in": "Raman", "gruneisen_parameter": 0.24, "slope_cm-1_per_GPa": 3.4, "kinetic_energy_and_motion": "P 63%, S 37%; stretches P–S antisymmetrically"}, {"frequency_cm-1": 566, "symmetry": "Eu", "allowed_in": "infrared", "gruneisen_parameter": 0.22, "slope_cm-1_per_GPa": 3.2, "kinetic_energy_and_motion": "P 62%, S 38%; stretches P–S antisymmetrically"}, {"frequency_cm-1": 567, "symmetry": "A1u", "allowed_in": "neither Raman nor infrared", "gruneisen_parameter": 0.39, "slope_cm-1_per_GPa": 5.7, "kinetic_energy_and_motion": "P 60%, S 40%; stretches P–S antisymmetrically"}, {"frequency_cm-1": 569, "symmetry": "A2u", "allowed_in": "infrared", "gruneisen_parameter": 0.28, "slope_cm-1_per_GPa": 4.0, "kinetic_energy_and_motion": "P 64%, S 36%; stretches P–S antisymmetrically"}, {"frequency_cm-1": 574, "symmetry": "B2u", "allowed_in": "neither Raman nor infrared", "gruneisen_parameter": 0.26, "slope_cm-1_per_GPa": 3.8, "kinetic_energy_and_motion": "P 64%, S 36%; stretches P–S antisymmetrically"}, {"frequency_cm-1": 577, "symmetry": "Eg", "allowed_in": "Raman", "gruneisen_parameter": 0.33, "slope_cm-1_per_GPa": 4.9, "kinetic_energy_and_motion": "P 61%, S 39%; stretches P–S antisymmetrically"}, {"frequency_cm-1": 580, "symmetry": "B2u", "allowed_in": "neither Raman nor infrared", "gruneisen_parameter": 0.15, "slope_cm-1_per_GPa": 2.2, "kinetic_energy_and_motion": "P 62%, S 38%; stretches P–S antisymmetrically"}, {"frequency_cm-1": 582, "symmetry": "A2g", "allowed_in": "neither Raman nor infrared", "gruneisen_parameter": 0.19, "slope_cm-1_per_GPa": 2.8, "kinetic_energy_and_motion": "P 62%, S 37%; stretches P–S antisymmetrically"}, {"frequency_cm-1": 589, "symmetry": "B2g", "allowed_in": "Raman", "gruneisen_parameter": 0.21, "slope_cm-1_per_GPa": 3.1, "kinetic_energy_and_motion": "P 63%, S 37%; stretches P–S antisymmetrically"}], "bulk_modulus_GPa": 39, "percent_change_of_axes_for_1_percent_of_volume": {"a": 0.4, "c": 0.21}}, "ground_state": {"method": "r²SCAN+rVV10", "program": "dft", "energy_above_hull_meV_per_atom": 0, "magnetic_order": "none"}, "notes_on_the_results": {"notes": ["A separate calculation of its harmonic spectrum, by frozen waves, found no imaginary mode at its own wavevectors.", "The remaining notes are on the crystal's structure and ground state.", "Learned potentials relaxed some other structures of this formula and put them higher, and DFT didn't calculate them, so one may still be lower."]}, "run_times": {"this_property": ["r²SCAN+rVV10 relaxation in a fixed cell, 5 runs (48 atoms, 32 k-points): from 20 s (1 step) to 46 s (4 steps) on 16 vCPUs (AMD EPYC), summing to 3.0 min.", "r²SCAN+rVV10 finite-difference Γ-point phonons with their ground state, 3 runs (48 atoms, 16 k-points): 5.7 to 6.5 min each on 16 vCPUs (AMD EPYC), summing to 18 min.", "Together these used 5.6 vCPU-hours."]}}